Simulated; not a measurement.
{"material": "amorphous SiO₂/largely crystalline HfO₂ with an oxide layer of 75% Dy and 25% Tl", "family": "dipole layers between amorphous silica and largely crystalline hafnia", "design": {"dopant": "Tl", "codopant": "Dy", "share": 75}, "added_cations_1e14_per_cm2": {"Dy": 5.44, "Tl": 1.81}, "method": "Learned potentials made this structure. NEP89 quenched the two films, and PET-MAD relaxed them, and then, with every mass set to 25 u, melted the middle of the stack at 5000 K, held it at 3200 K for 4.5 ps, cooled it to 1400 K in 9 ps and then to 100 K, and relaxed it. r²SCAN in our DFT code at 500 eV (PAW, Γ point, dipole correction) then relaxed it for up to 12 steps, towards 0.12 eV/Å. Atoms tagged 0 stayed where the potentials put them, and those tagged 2 moved as one body. The undoped stacks' and crystalline oxides' values were calculated beforehand in our DFT code, with the same PAW files. A threshold shift is the vacuum step of a blank, which is the same stack with a layer of HfO₂, less this stack's. The learned potential is poor for open 4f shells, so it melted Y in place of Dy, and only the DFT relaxation tells the two apart. There Dy is trivalent, with its 4f electrons held in the core, so their levels are left out of the gap.", "check_against_measurements": "This method missed its check: for six elements, differences between mean shifts were 0.32 V off, where 0.25 was allowed and predicting no change gives 0.44. That supports a large change's direction, and not its size. The other quantities are unchecked. Measured with Dy alone, in other stacks: about −0.25 V from a 1 nm cap, of which an unknown share reached the interface (Van Elshocht et al., Journal of Vacuum Science and Technology B 27, 209, 2009). No measured shift was compared for Tl.", "limits": "There is no silicon channel, gate metal or fixed charge, and the layer was put at the interface by hand. The potentials have no explicit long-range electrostatics. PET-MAD's energies favour large dipoles more than r²SCAN's do, so it probably exaggerates differences between layers. The slab's free faces can set its gap. The melt's height is fixed by an assumed volume for each oxide, which the added thickness mostly repeats.", "note": "This is one small glass. Its step scatters from glass to glass by 0.6 to 1.2 V, depending on the layer, so only the mean of many is a prediction. A state's shares are as our DFT code divides it among the atoms, and another division would give other shares.", "caution": "Some of these results are doubtful; see the notes after them.", "zero_of_the_shifts": "The blank only adds HfO₂ to HfO₂, which should shift nothing, yet its vacuum step lies 0.26 ± 0.05 V from that of the stack with no layer, for an unknown cause. So the zero of these shifts is unsure by about that much, and those from the blank were mostly more negative than the measured ones.", "threshold_shift_of_all_cells_V": {"mean": -0.504, "standard_error": 0.078, "cells": 124, "mean_from_the_stack_with_no_layer": -0.222}, "r2SCAN": {"vacuum_step_hafnia_less_silica_eV": -0.672, "slab_gap_eV": 3.873, "highest_filled_state_shares": {"O": 0.94, "Si": 0.0, "Hf": 0.03, "Dy": 0.02, "Tl": 0.0}, "lowest_empty_state_shares": {"O": 0.39, "Si": 0.03, "Hf": 0.04, "Dy": 0.09, "Tl": 0.46}, "threshold_shift_V": -0.921, "largest_force_left_eV_per_angstrom": 0.695, "dopants": {"Dy": {"effective_coordination_number": 5.7, "oxygen_bond_angstrom": 2.273, "share_of_its_oxygens_on_Si": 0.33, "share_of_its_oxygens_on_Hf": 0.78}, "Tl": {"effective_coordination_number": 3.44, "oxygen_bond_angstrom": 2.665, "share_of_its_oxygens_on_Si": 0.29, "share_of_its_oxygens_on_Hf": 0.86}}, "Si_O_Si_bridges": 43, "oxygens_on_one_Si": 10, "O_O_bonds": 0}, "structure_from_the_learned_potentials": {"cell_angstrom": [10.5, 10.5, 29.0], "elements": "O O O Si O Si O Si O O O Si Si O Si O Si O O Si O O O Si Si O O O Si Si O Si O Si O Si O Si O Si O O Si O Si O O O O Si O O O O O O O O O O Si O Si O Si O O O O O Si O O O O O Hf O Hf Hf Hf Hf O O O O Hf O O Hf O O Hf O O Hf O O Hf O O O Hf O O O O Hf O Hf Hf O O O Hf O Hf O Hf O Hf O O Hf O O O O O O O O O O Hf Hf O Hf O Hf O O Hf O O O Dy Dy Dy O O Tl O O O O Dy O Tl Dy Dy O", "tags": "000101100101110000010110110111000110101010011011010010101100001101010001111121112211212122222212221121112121221222111212111222212112112122122112111111111111111111", "positions_angstrom": [[5.747, 2.725, 7.677], [1.735, 3.892, 5.708], [0.318, 4.396, 7.855], [6.357, 2.963, 9.172], [6.294, 5.914, 7.537], [4.998, 4.413, 11.599], [1.867, 4.33, 10.033], [0.259, 4.372, 6.227], [9.318, 0.576, 5.446], [6.102, 3.98, 12.665], [5.131, 6.697, 5.441], [1.215, 8.011, 11.758], [0.605, 5.035, 9.3], [4.296, 0.981, 14.995], [8.843, 1.992, 6.107], [10.344, 5.91, 5.824], [7.461, 5.685, 8.639], [9.013, 8.357, 6.086], [1.593, 8.544, 7.81], [7.717, 8.431, 9.593], [6.5, 4.325, 5.486], [6.438, 9.074, 8.711], [1.797, 0.781, 14.208], [5.953, 2.95, 6.088], [0.469, 8.162, 9.007], [4.451, 8.494, 10.359], [3.918, 0.04, 8.673], [9.9, 4.903, 10.434], [10.171, 5.386, 11.966], [4.77, 9.044, 8.861], [9.634, 3.344, 5.617], [9.035, 6.769, 6.288], [1.346, 0.962, 8.479], [2.038, 3.672, 11.523], [5.694, 5.392, 19.7], [6.416, 5.857, 5.907], [9.318, 8.269, 9.235], [2.049, 9.017, 6.328], [7.032, 1.614, 9.814], [10.226, 0.905, 8.51], [7.287, 6.832, 9.833], [4.352, 7.884, 7.78], [3.193, 3.701, 6.436], [0.862, 6.599, 9.116], [4.139, 7.471, 11.616], [0.735, 9.336, 5.47], [0.976, 8.878, 10.384], [4.91, 6.042, 11.427], [9.304, 1.963, 7.676], [8.114, 0.728, 10.666], [8.743, 6.346, 7.861], [9.842, 10.011, 7.783], [1.495, 2.19, 11.578], [4.4, 3.028, 5.523], [7.773, 9.62, 10.75], [3.531, 5.275, 6.917], [5.276, 3.646, 10.158], [3.528, 3.894, 12.062], [7.236, 1.981, 5.772], [2.794, 10.474, 6.435], [9.833, 9.723, 6.183], [7.792, 6.409, 5.333], [5.722, 0.866, 15.784], [8.4, 1.295, 12.135], [3.943, 6.858, 6.543], [9.645, 0.856, 10.016], [7.516, 4.09, 8.956], [1.327, 9.126, 12.906], [2.828, 7.73, 5.73], [3.059, 2.506, 7.558], [2.815, 0.906, 7.788], [5.727, 1.766, 17.105], [2.055, 5.734, 19.16], [0.161, 5.316, 16.205], [4.391, 8.219, 13.022], [2.334, 8.07, 20.023], [0.474, 5.606, 23.237], [4.01, 7.894, 17.899], [9.046, 9.267, 18.329], [9.142, 4.513, 17.44], [2.225, 8.27, 22.132], [7.472, 5.607, 23.237], [9.37, 5.774, 19.088], [7.051, 1.309, 14.903], [7.474, 6.859, 21.653], [0.269, 3.592, 18.212], [9.223, 8.27, 22.135], [3.245, 2.485, 17.666], [7.471, 4.135, 21.849], [5.72, 3.019, 22.139], [0.472, 9.385, 21.849], [9.221, 4.459, 23.664], [7.474, 0.354, 23.243], [7.471, 1.608, 21.661], [1.948, 0.452, 19.342], [0.473, 0.353, 23.243], [5.728, 9.707, 23.664], [2.223, 4.456, 23.666], [4.0, 6.509, 19.414], [9.969, 2.151, 14.139], [7.476, 9.388, 21.846], [4.272, 10.302, 18.866], [7.386, 6.545, 19.438], [9.229, 2.815, 20.142], [5.718, 1.651, 23.615], [7.184, 10.316, 18.879], [2.221, 6.899, 23.604], [0.485, 6.912, 19.592], [5.723, 6.902, 23.607], [3.972, 5.606, 23.235], [2.413, 9.303, 18.314], [3.969, 4.133, 21.847], [9.221, 9.705, 23.667], [9.224, 1.649, 23.615], [0.094, 4.064, 14.594], [9.134, 8.068, 20.045], [5.732, 9.14, 18.153], [2.22, 1.646, 23.618], [2.29, 1.459, 16.009], [5.72, 4.461, 23.661], [0.479, 1.946, 19.336], [5.706, 2.493, 19.831], [0.612, 1.327, 17.091], [2.221, 3.016, 22.142], [0.472, 6.858, 21.652], [3.973, 6.859, 21.651], [2.225, 9.704, 23.662], [8.757, 3.73, 15.54], [9.225, 6.9, 23.609], [7.288, 5.331, 17.664], [7.452, 7.92, 17.91], [0.473, 1.606, 21.66], [2.227, 2.882, 20.072], [5.734, 7.946, 19.92], [9.221, 3.018, 22.14], [3.725, 1.628, 19.473], [3.97, 1.607, 21.66], [5.726, 8.27, 22.132], [8.078, 2.712, 17.858], [3.975, 0.354, 23.242], [3.977, 9.386, 21.848], [9.504, 0.511, 19.178], [7.688, 1.634, 19.539], [0.473, 4.133, 21.85], [9.16, 4.824, 13.08], [1.042, 4.596, 12.561], [5.753, 3.81, 17.956], [3.192, 9.627, 14.234], [9.069, 1.435, 16.172], [5.835, 9.734, 16.18], [1.84, 3.388, 15.359], [7.843, 8.352, 14.983], [2.59, 9.845, 16.389], [10.459, 6.98, 12.043], [2.537, 7.101, 11.581], [4.14, 5.26, 17.57], [2.088, 4.437, 17.36], [8.987, 9.802, 16.42], [5.063, 6.514, 15.633], [0.355, 0.789, 12.607], [7.737, 2.92, 13.501], [0.489, 8.398, 18.18]]}, "structure_after_r2SCAN": {"cell_angstrom": [10.5, 10.5, 29.0], "elements": "O O O Si O Si O Si O O O Si Si O Si O Si O O Si O O O Si Si O O O Si Si O Si O Si O Si O Si O Si O O Si O Si O O O O Si O O O O O O O O O O Si O Si O Si O O O O O Si O O O O O Hf O Hf Hf Hf Hf O O O O Hf O O Hf O O Hf O O Hf O O Hf O O O Hf O O O O Hf O Hf Hf O O O Hf O Hf O Hf O Hf O O Hf O O O O O O O O O O Hf Hf O Hf O Hf O O Hf O O O Dy Dy Dy O O Tl O O O O Dy O Tl Dy Dy O", "tags": "000101100101110000010110110111000110101010011011010010101100001101010001111121112211212122222212221121112121221222111212111222212112112122122112111111111111111111", "positions_angstrom": [[5.747, 2.725, 7.677], [1.735, 3.892, 5.708], [0.318, 4.396, 7.855], [6.357, 2.962, 9.17], [6.294, 5.914, 7.537], [4.949, 4.397, 11.558], [1.902, 4.424, 9.997], [0.259, 4.372, 6.227], [9.318, 0.576, 5.446], [6.058, 4.007, 12.627], [5.131, 6.697, 5.441], [1.225, 8.065, 11.741], [0.616, 5.075, 9.272], [4.317, 1.252, 14.973], [8.843, 1.992, 6.107], [10.344, 5.91, 5.824], [7.461, 5.685, 8.639], [9.013, 8.357, 6.086], [1.593, 8.544, 7.81], [7.703, 8.427, 9.563], [6.5, 4.325, 5.486], [6.447, 9.077, 8.656], [2.017, 0.959, 13.859], [5.953, 2.95, 6.088], [0.456, 8.191, 9.0], [4.479, 8.513, 10.334], [3.918, 0.04, 8.673], [9.896, 4.941, 10.374], [10.154, 5.45, 11.898], [4.779, 9.051, 8.84], [9.634, 3.344, 5.617], [9.035, 6.769, 6.288], [1.346, 0.962, 8.479], [1.994, 3.718, 11.472], [5.293, 5.459, 19.379], [6.416, 5.857, 5.907], [9.302, 8.281, 9.215], [2.049, 9.017, 6.328], [7.029, 1.606, 9.798], [10.226, 0.905, 8.51], [7.275, 6.836, 9.823], [4.352, 7.884, 7.78], [3.193, 3.701, 6.436], [0.847, 6.634, 9.073], [4.146, 7.462, 11.559], [0.735, 9.336, 5.47], [0.966, 8.926, 10.362], [4.853, 6.013, 11.308], [9.304, 1.963, 7.676], [8.099, 0.703, 10.652], [8.743, 6.346, 7.861], [9.842, 10.011, 7.783], [1.364, 2.273, 11.413], [4.4, 3.028, 5.523], [7.732, 9.604, 10.726], [3.531, 5.275, 6.917], [5.247, 3.609, 10.133], [3.485, 3.862, 12.032], [7.236, 1.981, 5.772], [2.794, 10.474, 6.435], [9.833, 9.723, 6.183], [7.792, 6.409, 5.333], [5.696, 0.842, 15.724], [8.354, 1.232, 12.135], [3.943, 6.858, 6.543], [9.627, 0.838, 10.007], [7.516, 4.09, 8.956], [1.356, 9.17, 12.89], [2.828, 7.73, 5.73], [3.059, 2.506, 7.558], [2.815, 0.906, 7.788], [5.709, 1.27, 17.302], [1.595, 5.792, 18.97], [-0.076, 5.359, 16.155], [4.467, 8.176, 12.958], [1.877, 8.174, 19.655], [0.022, 5.67, 22.894], [3.614, 8.023, 17.597], [8.593, 9.288, 17.911], [8.68, 4.609, 17.18], [1.773, 8.334, 21.79], [7.021, 5.67, 22.894], [8.945, 5.792, 18.843], [6.981, 1.41, 14.902], [7.022, 6.922, 21.311], [-0.34, 3.24, 17.686], [8.771, 8.333, 21.793], [3.274, 2.573, 17.404], [7.019, 4.198, 21.507], [5.268, 3.083, 21.796], [0.02, 9.449, 21.507], [8.77, 4.522, 23.322], [7.022, 0.418, 22.9], [7.019, 1.672, 21.319], [1.532, 0.454, 19.255], [0.021, 0.417, 22.901], [5.276, 9.771, 23.322], [1.771, 4.52, 23.324], [3.565, 6.622, 19.072], [9.99, 2.202, 14.078], [7.024, 9.451, 21.503], [3.811, 10.338, 18.669], [6.936, 6.64, 19.109], [8.758, 2.736, 19.816], [5.266, 1.714, 23.273], [6.869, 10.169, 18.908], [1.769, 6.962, 23.262], [0.059, 7.03, 19.248], [5.271, 6.965, 23.264], [3.52, 5.67, 22.892], [1.957, 9.458, 17.943], [3.518, 4.197, 21.504], [8.769, 9.769, 23.325], [8.772, 1.712, 23.273], [-0.032, 4.171, 14.521], [8.741, 8.15, 19.69], [5.326, 9.321, 17.866], [1.768, 1.71, 23.275], [2.32, 1.591, 15.713], [5.268, 4.524, 23.318], [0.03, 1.87, 19.137], [5.243, 2.592, 19.585], [0.756, 1.097, 16.877], [1.769, 3.08, 21.799], [0.021, 6.922, 21.309], [3.521, 6.923, 21.309], [1.773, 9.768, 23.32], [8.564, 3.778, 15.3], [8.773, 6.963, 23.266], [6.818, 5.459, 17.288], [7.001, 8.003, 17.559], [0.021, 1.67, 21.317], [1.757, 2.999, 19.602], [5.298, 8.017, 19.572], [8.769, 3.082, 21.798], [3.315, 1.646, 19.239], [3.518, 1.671, 21.317], [5.274, 8.334, 21.79], [7.51, 2.961, 17.593], [3.523, 0.417, 22.9], [3.526, 9.45, 21.506], [9.024, 0.709, 18.389], [7.141, 1.662, 19.112], [0.021, 4.197, 21.507], [9.099, 4.885, 12.957], [1.016, 4.663, 12.502], [5.286, 3.873, 17.73], [3.343, 9.743, 14.076], [9.129, 1.553, 16.18], [5.578, 9.665, 15.761], [1.679, 3.485, 15.283], [7.636, 8.95, 14.135], [2.574, 9.92, 16.076], [10.453, 7.041, 11.983], [2.534, 7.146, 11.534], [3.664, 5.347, 17.382], [1.696, 4.296, 17.412], [8.647, 9.929, 16.057], [5.096, 6.602, 15.563], [0.362, 0.841, 12.552], [7.688, 2.923, 13.43], [0.07, 8.498, 17.799]]}, "notes_on_the_results": {"known_limit": "Where our DFT code holds a lanthanide's 4f shell in the core, it uses pslibrary's PAW files with an added f projector. That projector was set by agreement with VASP, so a repeat in VASP isn't wholly independent. "}, "run_times": ["melt and quench of 2 cells with the learned potential PET-MAD, 64 runs (162 atoms): 2,609 to 7,715 s each on 4 vCPUs (AMD EPYC, Intel Xeon).", "r²SCAN relaxation in our DFT code, 124 runs (162 atoms): 99 to 851 s each on 16 vCPUs (AMD EPYC, Intel Xeon).", "HSE06 single point in our DFT code, 4 runs (162 atoms): 441 to 795 s each on 16 vCPUs (AMD EPYC, Intel Xeon)."]}